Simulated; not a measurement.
{"material": "amorphous Sb₄₇Ge₂₃Te₃₀", "nominal_atomic_percent": {"Ge": 23.0, "Sb": 47.0, "Te": 30.0}, "how_its_cells_were_made": "A learned potential (a NEP) cooled 6 melts of about 100 atoms (starting temperature 1200 K) at 0.7 K/ps, under 0.3 GPa, and another, PET-MAD, annealed them. VASP, in r²SCAN+rVV10 without spin, then relaxed each glass's atoms and volume at 0 K. The melts were cooled under a load, which was chosen to bring six trial glasses near their measured densities. So fast a quench leaves more disorder than a real glass has, and the composition may really crystallise or unmix.", "cell": "Number 3 of 6. One cell's values scatter about the glass's.", "atoms_in_the_cell": {"Ge": 23, "Sb": 46, "Te": 30}, "structure": {"method": "A learned potential's quench, last relaxed in r²SCAN+rVV10 by our DFT code.", "cubic_cell_side_angstrom": 14.733, "positions_angstrom": {"Ge": [[3.58, 12.9, 12.11], [0.21, 10.67, 9.22], [9.03, 4.17, 9.61], [9.33, 13.75, 14.41], [6.61, 12.44, 2.26], [3.05, 2.27, 4.32], [1.39, 0.73, 1.32], [3.62, 5.61, 12.66], [6.04, 12.58, 12.44], [11.09, 9.33, 7.53], [3.21, 6.0, 3.12], [6.91, 13.07, 10.22], [11.35, 3.02, 0.2], [9.52, 10.06, 9.36], [13.91, 13.71, 11.51], [11.14, 0.69, 13.86], [0.75, 14.16, 9.68], [1.9, 12.65, 13.91], [4.91, 2.77, 10.27], [9.95, 3.37, 2.2], [3.79, 7.81, 4.75], [0.0, 12.78, 7.79], [6.36, 11.88, 8.12]], "Sb": [[6.87, 5.17, 3.97], [3.79, 7.55, 8.95], [0.64, 0.26, 13.43], [0.88, 2.06, 9.71], [9.98, 11.32, 13.34], [3.4, 13.79, 9.56], [12.31, 8.68, 1.96], [11.68, 5.37, 5.47], [13.67, 2.16, 7.64], [1.24, 13.46, 5.5], [3.7, 11.56, 7.65], [2.75, 10.04, 10.05], [1.38, 5.31, 14.21], [1.96, 7.87, 6.72], [0.97, 5.34, 5.83], [9.22, 13.05, 2.29], [10.93, 6.08, 9.61], [14.2, 9.53, 5.28], [13.31, 11.15, 11.31], [2.68, 13.13, 1.66], [7.72, 9.41, 4.68], [7.62, 8.6, 1.9], [5.73, 10.39, 0.78], [11.33, 12.83, 5.21], [0.52, 1.6, 5.19], [5.79, 11.53, 4.69], [7.28, 10.35, 13.09], [9.94, 10.38, 1.4], [2.0, 8.93, 13.12], [8.13, 0.92, 4.22], [0.04, 6.99, 12.25], [10.97, 4.94, 13.09], [7.31, 5.84, 12.15], [5.17, 14.63, 1.57], [13.83, 6.85, 4.18], [7.45, 2.89, 6.31], [13.84, 12.88, 3.67], [14.64, 10.3, 2.5], [13.72, 0.9, 2.52], [11.31, 9.97, 4.97], [6.19, 7.31, 5.85], [11.93, 0.81, 11.27], [9.87, 6.96, 7.11], [14.72, 10.8, 13.82], [6.05, 0.55, 7.3], [13.92, 2.67, 12.0]], "Te": [[3.54, 1.78, 7.77], [7.06, 9.46, 8.79], [12.56, 7.73, 14.02], [8.21, 12.82, 6.44], [13.47, 8.56, 8.46], [3.37, 0.87, 12.47], [4.52, 0.13, 4.41], [10.0, 5.91, 3.11], [5.53, 3.8, 13.04], [6.54, 4.78, 9.04], [10.86, 1.78, 4.08], [7.52, 2.43, 1.86], [5.46, 6.2, 1.74], [9.52, 12.56, 10.34], [13.83, 4.98, 7.93], [8.9, 6.25, 14.52], [9.1, 3.02, 11.98], [7.11, 0.97, 9.94], [1.8, 7.57, 1.14], [2.8, 2.89, 1.79], [2.4, 5.47, 10.26], [7.02, 14.68, 13.65], [4.33, 4.33, 5.33], [9.9, 2.59, 7.7], [9.97, 8.25, 11.21], [5.16, 7.73, 12.57], [13.66, 3.57, 1.24], [3.47, 10.13, 3.6], [12.18, 13.17, 7.86], [12.89, 13.87, 0.31]]}}, "density": {"method": "The volume that VASP's r²SCAN+rVV10 gave after the learned potential's quench.", "known_error": "It was about 4% under the measured density in 32 chalcogenide glasses and films.", "g_per_cm3": 5.76}, "thermal_conductivity": {"method": "Calculated by the harmonic theory of Allen and Feldman, in r²SCAN+rVV10 without spin, by our plane-wave PAW DFT code. That relaxed the cell's atoms again at its volume, to 0.003 eV/Å, and found its force constants by perturbation theory, at 300 eV and Γ. They were interpolated to 4×4×4 wavevectors. The long-ranged forces of the Born charges are left out in this cell, where the filled and empty levels at that k-point, which may be a defect's, lie within 0.5 eV, and the levels there are smeared by 0.05 eV. A mode's diffusivity sums its couplings to the others by the heat flux, and we gave that sum's delta function a Gaussian's standard deviation of 0.31 meV, which is four spacings of the lower half of the modes. The modes have Bose–Einstein statistics, and the structure is frozen at every temperature. Anharmonicity, the long free paths of sound waves, any electrons' heat and a film's interfaces are left out.", "known_error": "It usually reads low, and it failed its check on changes. For about 35 chalcogenide glasses and films at room temperature, it gave a median of about 0.75 of the measured value, and 0.6 to 1.15 for eight in ten. Most bulk selenides read about 0.7, as did Ge₂Sb₂Te₅, the best-measured film, while one laboratory's films and two Te-rich glasses mostly read high. It followed the changes among bulk Ge–Ga–Se glasses, but among like tellurides it did worse than assuming none. Other temperatures are unchecked, and many such glasses soften or crystallise below 600 K.", "at_300_k_w_per_m_k": 0.15, "along_x_y_and_z_at_300_k_w_per_m_k": [0.149, 0.139, 0.161], "by_temperature_w_per_m_k": {"100 K": 0.141, "150 K": 0.146, "200 K": 0.148, "250 K": 0.149, "300 K": 0.15, "400 K": 0.15, "500 K": 0.151, "600 K": 0.151}}, "run_times": ["r²SCAN+rVV10 relaxation, perturbation theory and Allen–Feldman sums in our DFT code (99 atoms): 1,186 s on 16 vCPUs (AMD EPYC)."]}